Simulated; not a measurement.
{"formula": "Li4SmTb3Se8", "space_group": "R-3m", "property": "relaxed structure and formation energy", "method": {"name": "r²SCAN", "program": "our DFT code", "known_error": "On compounds of trivalent lanthanides with 4f in the core in our tests, it missed measured volumes by 1.5% and five formation enthalpies by 0.1 eV per atom on average. Its competing phases and elements may have used any of our builds. Put on one zero, their energies agreed within 0.13 meV per atom in nine of ten, but about one magnetic run in fifty ended in another state."}, "notes": ["A learned potential took the relaxation's first steps, and DFT finished it. No distortion of lower symmetry was looked for, except any that an order of spins or orbitals brings, so the crystal may be unstable against one.", "The hull is built from a list of measured and predicted phases of these elements, in the same method. Most of those were relaxed by a learned potential and then loosely by DFT, which in a few left the potential's cell as it was.", "A label such as Li1 counts that element's sites, in the structure's order.", "The formation energy is relative to bcc Li, rhombohedral Sm, hcp Tb (taken without spin, though weak 5d moments would lower that metal by about 20 meV per atom in r²SCAN with 4f frozen) and trigonal Se.", "Our list of phases has no other structure of this formula, so none was compared.", "Sm and Tb are calculated as trivalent, with their 4f electrons held in the core, so those moments and levels are left out. Their PAW files are pslibrary's, regenerated with an added f projector that was set by agreement with VASP.", "Holding 4f in the core leaves false steps in formation energy from one lanthanide to the next. The energy above the hull mostly cancels these steps. A frozen 4f shell overstates the lanthanides' contraction. In our r²SCAN tests against measured cells, insulators' volumes were typically 2% too large with Pr or Nd and 1 to 2% too small with Dy to Tm, against 0.5% too large with Y, La or Lu. Sm's empty 4f level may really lie below the conduction band, and narrow the gap.", "The gap in r²SCAN is typically 20 to 30% too narrow, by our tests."], "caution": "Some of these results are doubtful; see the notes after them.", "structure": {"cell": {"a": 8.183, "c": 19.5}, "sites": [["Li", "3a", 0, 0, 0], ["Li", "9e", 0.5, 0, 0], ["Sm", "3b", 0, 0, 0.5], ["Tb", "9d", 0.5, 0, 0.5], ["Se", "6c", 0, 0, 0.2505], ["Se", "18h", 0.1648, 0.8352, 0.0822]], "relaxed_in": "r²SCAN", "before_relaxation": {"source": "a calculated one from the Alexandria database", "space_group": "R-3m", "cell": {"a": 8.21, "c": 19.524}, "sites": [["Li", "3a", 0, 0, 0], ["Li", "9e", 0.5, 0, 0], ["Sm", "3b", 0, 0, 0.5], ["Tb", "9d", 0.5, 0, 0.5], ["Se", "6c", 0, 0, 0.2512], ["Se", "18h", 0.1648, 0.8352, 0.0816]]}}, "values": {"formation_energy_eV_per_atom": -1.956, "energy_above_hull_meV_per_atom": 1, "band_gap_eV": 1.87, "density_g_per_cm3": 5.67, "volume_Å3_per_atom": 23.56, "magnetic_order_without_4f_moments": "none", "dimensions_of_bonding": 3, "is_polar": false, "nearest_neighbours_Å": {"Li–Se": 2.83, "Tb–Se": 2.87, "Sm–Se": 2.9}, "neighbours": {"Li1": "6 Se at 2.83 Å [LiSe₆ octahedron]", "Li2": "6 Se (2 at 2.86 and 4 at 2.87 Å) [LiSe₆ octahedron]", "Sm": "6 Se at 2.90 Å [SmSe₆ octahedron]", "Tb": "6 Se at 2.87 Å [TbSe₆ octahedron]", "Se1": "3 Li at 2.86 Å and 3 Tb at 2.87 Å", "Se2": "3 Li (1 at 2.83 and 2 at 2.87 Å), 2 Tb at 2.87 Å and 1 Sm at 2.90 Å"}, "lowest_mixture_of_other_formulas": [{"formula": "LiTbSe2", "space_group": "R-3m", "share_of_atoms": 0.75, "formation_energy_eV_per_atom": -1.961, "structure_is_from": "the Materials Project"}, {"formula": "LiSmSe2", "space_group": "R-3m", "share_of_atoms": 0.25, "formation_energy_eV_per_atom": -1.942, "structure_is_by_analogy": true}], "energy_above_that_mixture_meV_per_atom": 1}, "notes_on_the_results": {"notes": ["Through its 6 Se, Li1 shares edges with 6 Li and 6 Tb, and corners with 6 Sm. Through its 6 Se, Li2 shares edges with 6 Li, 2 Sm and 4 Tb, and corners with 6 Tb. Through its 6 Se, Sm shares edges with 6 Li and 6 Tb, and corners with 6 Li. Through its 6 Se, Tb shares edges with 6 Li, 2 Sm and 4 Tb, and corners with 6 Li.", "No moments survive from a start with parallel spins.", "Whether the band gap is direct is left open, since the calculated cell is nearly 4 copies of a smaller one, whose bands it folds together."]}, "run_times": {"relaxation_and_ground_state": ["The learned potential PET-OMat, first guess at the structure, which DFT may not use (16 atoms): 12 s on 4 vCPUs (AMD EPYC).", "Our DFT code, r²SCAN single point, 2 runs (16 atoms): 16 s (5×5×5 k-mesh) and 18 s (3×3×3 k-mesh, spin-polarised) on 4 vCPUs (Intel Xeon).", "Our DFT code, r²SCAN relaxation (16 atoms, 3×3×3 k-mesh, 6 steps): 15 s on 4 vCPUs (Intel Xeon).", "Our DFT code, r²SCAN single point with band energies (16 atoms, 3×3×3 k-mesh, bands at 35 k-points): 6 s on 16 vCPUs (Intel Xeon).", "Our DFT code, r²SCAN single point with band energies, 2 runs (16 atoms, 3×3×3 k-mesh): 11 s (bands at 3 k-points) and 18 s (bands at 15 k-points) on 4 vCPUs (Intel Xeon).", "Together these used 7.6 vCPU-minutes."]}}